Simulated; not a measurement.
{"material": "amorphous Sb₃₈Ge₂₀Te₂₃Se₁₉", "family": "infrared chalcogenide glasses", "design": {"base": "Sb", "second": "Se", "second_percent": 19, "third": "Ge", "third_percent": 20, "fourth": "Te", "fourth_percent": 23}, "nominal_atomic_percent": {"Ge": 20.0, "Sb": 38.0, "Se": 19.0, "Te": 23.0}, "method": "One cell of this glass, which learned potentials quenched from the melt and DFT then relaxed. One cell's values scatter about the glass's. The melts were cooled under a load, which was chosen to bring six trial glasses near their measured densities. So fast a quench leaves more disorder than a real glass has, and the composition may really crystallise or unmix. VASP then calculated the cells in r²SCAN+rVV10 at one k-point, without spin. A cell counts as relaxed if no force is over 0.15 eV/Å. A learned potential proposes how the ions follow a strain or a field, and directions in which it slides are pinned. That can leave one cell's modulus a fifth too high. The moduli are Voigt's averages, an upper bound. Neighbours are counted within 0.4 Å of the sum of their covalent radii but not across four-membered rings, and their means are over the atoms. The mean bond length averages each kind of bond's median. The formation energy is from the elements' crystals and molecules, whose runs had their own cutoff and k-meshes, with no correction. The electrons' responses are plain r²SCAN's. The spectrum is of independent electrons on a finer mesh, with the empty bands raised by HSE06's shift. Tauc's line is fitted where α is 100,000 to 400,000 per cm. The index is at 1550 nm, from that spectrum alone. The index leaves out the defects' absorption, below the Tauc gap or under 0.25 eV in r²SCAN. A nearly gapless cell's index can be a fifth from the others'.", "check_against_measurements": {"summary": "Against measurements on chalcogenide films and glasses, this method's mean error, and its root-mean-square error in a change, were: density 3% low and 4% (32 cases, and 1 with no value); Young's modulus 14% low and 20% (32 cases); index 7% high and 11% (18 cases); dielectric constant κ 4% high and 24% (8 cases, and 2 with no value); Tauc gap 22% low and 29% (27 cases). Over amorphous materials of all sorts, they were 1% high and 2% for 50 bond lengths, and 1% high and 13% for 53 coordination numbers. Between like materials the Tauc gap did no better than predicting no change. There were too few cases to judge dielectric constant κ. No formation energy or thermal conductivity was compared.", "properties": {"density": {"bar": "met", "least_change_taken_as_resolved": "10%"}, "Young's modulus": {"bar": "missed, with an error in a change of 20%, against a bar of 13% and 44% for predicting no change", "least_change_taken_as_resolved": "22%"}, "refractive index": {"bar": "missed, with an error in a change of 11%, against a bar of 3.5% and 22% for predicting no change", "least_change_taken_as_resolved": "13%"}, "mean bond length": {"bar": "missed, with an error in a change of 2.7% among films, against a bar of 2% and 22% for predicting no change", "least_change_taken_as_resolved": "4%"}, "mean coordination number": {"bar": "missed, with an error in a change of 13% (15% among films), against a bar of 10% and 69% for predicting no change", "least_change_taken_as_resolved": "17%"}}, "failed": {"Tauc gap, between like materials": "an error in a change of 29%, against a bar of 9% and 24% for predicting no change"}}, "atoms_in_the_cell": {"Ge": 20, "Sb": 38, "Se": 19, "Te": 23}, "density_g_per_cm3": 5.667, "youngs_modulus_gpa": 32.294, "mean_coordination": 2.96, "mean_bond_length_angstrom": 2.746, "formation_energy_ev_per_atom": -0.004, "bulk_modulus_gpa": 22.448, "shear_modulus_gpa": 12.813, "failures": [], "structure_from_the_learned_potential": {"cubic_cell_side_angstrom": 14.496, "positions_angstrom": {"Ge": [[3.402, 0.295, 6.935], [13.876, 4.643, 8.95], [6.485, 2.153, 9.211], [12.446, 11.623, 12.827], [11.071, 13.069, 4.891], [9.908, 0.769, 11.67], [10.818, 10.594, 5.073], [4.732, 3.547, 5.268], [4.716, 9.886, 4.261], [6.987, 11.972, 1.942], [12.293, 6.204, 11.902], [3.159, 12.307, 11.591], [3.056, 1.808, 12.209], [3.571, 6.59, 6.919], [10.389, 9.464, 10.337], [14.337, 5.558, 6.711], [10.589, 3.115, 10.983], [6.391, 4.937, 2.222], [5.643, 1.649, 0.268], [9.197, 0.295, 14.006]], "Sb": [[0.847, 4.355, 14.365], [4.584, 11.085, 8.292], [7.835, 4.664, 14.399], [7.487, 14.496, 10.793], [1.401, 5.101, 10.61], [3.551, 12.339, 5.263], [12.613, 11.552, 8.235], [10.685, 14.064, 7.325], [8.634, 7.224, 4.737], [0.684, 12.086, 5.364], [1.599, 9.975, 14.456], [0.551, 2.734, 12.053], [9.913, 6.508, 0.814], [8.703, 9.966, 6.576], [13.257, 9.723, 5.978], [8.019, 6.178, 10.475], [5.222, 10.854, 12.696], [9.963, 7.563, 12.173], [1.865, 8.492, 3.663], [12.935, 9.858, 2.533], [13.485, 1.368, 6.558], [13.31, 14.1, 3.842], [7.802, 8.57, 1.059], [9.958, 12.684, 1.072], [9.436, 5.445, 8.054], [8.283, 12.557, 7.827], [3.342, 13.24, 2.509], [1.039, 1.966, 1.482], [0.945, 3.384, 5.498], [2.167, 10.535, 9.855], [9.091, 11.899, 10.526], [6.229, 7.46, 3.186], [13.84, 7.106, 3.073], [9.195, 1.714, 6.044], [11.759, 2.073, 2.937], [3.623, 5.208, 13.868], [12.945, 12.912, 1.189], [4.861, 4.305, 7.888]], "Se": [[2.175, 7.548, 1.287], [12.082, 6.046, 9.548], [10.249, 8.473, 8.14], [14.08, 3.61, 3.146], [3.397, 0.653, 14.283], [6.869, 14.141, 13.366], [8.86, 2.776, 8.542], [10.272, 9.47, 3.033], [9.037, 2.216, 0.878], [4.733, 3.512, 12.141], [6.825, 11.254, 4.321], [11.352, 13.495, 10.902], [8.246, 3.867, 11.647], [4.219, 4.015, 1.591], [1.091, 10.907, 2.719], [7.314, 5.936, 6.62], [6.75, 3.395, 4.029], [11.553, 2.954, 5.623], [0.094, 6.853, 12.157]], "Te": [[1.256, 7.583, 7.63], [1.057, 12.642, 13.064], [9.912, 10.679, 13.559], [13.011, 9.92, 10.588], [5.917, 14.484, 2.563], [9.828, 5.06, 3.261], [9.431, 0.027, 3.469], [13.278, 9.203, 14.23], [6.365, 7.203, 13.562], [5.219, 8.738, 6.813], [3.283, 5.715, 4.464], [12.324, 6.816, 5.559], [0.577, 12.933, 8.214], [2.443, 2.971, 8.291], [3.244, 8.844, 12.102], [11.856, 4.046, 13.258], [13.081, 1.069, 0.187], [13.195, 2.132, 9.233], [3.739, 0.033, 10.358], [3.145, 1.526, 4.489], [4.479, 10.929, 1.269], [6.06, 0.789, 6.911], [6.514, 10.092, 10.186]]}}, "structure_relaxed_by_dft": {"cubic_cell_side_angstrom": 14.551, "positions_angstrom": {"Ge": [[3.443, 0.031, 6.796], [13.961, 4.707, 8.946], [6.561, 2.131, 9.291], [12.186, 11.901, 12.767], [11.088, 13.215, 4.9], [10.018, 0.867, 11.885], [10.851, 10.754, 5.154], [4.779, 3.583, 5.3], [4.813, 9.576, 4.343], [6.903, 12.122, 2.132], [12.449, 6.305, 12.079], [3.208, 12.269, 11.806], [3.021, 1.763, 12.237], [3.629, 6.596, 7.019], [10.424, 9.536, 10.273], [14.506, 5.673, 6.731], [10.744, 3.2, 11.157], [6.354, 4.922, 2.244], [5.481, 1.73, 0.315], [9.122, 0.34, 14.138]], "Sb": [[0.824, 4.351, 14.378], [4.853, 11.108, 8.365], [7.634, 4.527, 14.408], [7.613, 0.028, 10.868], [1.472, 5.134, 10.594], [3.457, 12.184, 5.232], [12.671, 11.671, 8.324], [10.748, 14.213, 7.357], [8.862, 7.289, 4.763], [0.549, 12.229, 5.408], [1.336, 9.598, 14.385], [0.562, 2.78, 12.031], [9.786, 6.323, 0.666], [8.768, 9.945, 6.633], [13.337, 9.83, 6.093], [8.195, 6.271, 10.54], [5.407, 10.904, 12.828], [10.1, 7.715, 12.25], [1.482, 8.235, 3.428], [12.757, 9.984, 2.601], [13.552, 1.397, 6.492], [13.295, 14.201, 3.735], [7.853, 8.588, 1.002], [9.85, 12.764, 1.127], [9.634, 5.488, 8.158], [8.281, 12.738, 7.586], [3.211, 13.07, 2.479], [0.979, 1.968, 1.47], [0.996, 3.433, 5.545], [2.491, 10.471, 9.949], [9.099, 12.05, 10.356], [6.46, 7.496, 3.229], [13.315, 7.153, 2.863], [9.258, 1.774, 6.108], [11.824, 2.212, 2.873], [3.558, 5.19, 13.942], [12.872, 12.992, 1.104], [4.92, 4.297, 7.932]], "Se": [[2.695, 7.533, 1.285], [12.239, 6.13, 9.704], [10.471, 8.455, 8.069], [14.083, 3.683, 3.133], [3.258, 0.65, 14.346], [6.824, 14.283, 13.366], [8.951, 2.777, 8.614], [10.139, 9.745, 3.069], [9.006, 2.269, 0.949], [4.728, 3.437, 12.266], [6.628, 11.309, 4.489], [11.642, 13.789, 11.101], [8.342, 3.907, 11.624], [4.12, 4.013, 1.659], [1.077, 10.657, 2.342], [7.566, 5.885, 6.593], [6.796, 3.414, 4.066], [11.598, 3.021, 5.595], [0.237, 6.929, 12.222]], "Te": [[1.379, 7.672, 7.754], [1.036, 12.421, 13.255], [9.589, 11.019, 13.272], [13.056, 10.081, 10.693], [5.68, 14.534, 2.646], [10.054, 5.052, 3.213], [9.325, 14.515, 3.511], [12.99, 9.001, 14.489], [6.311, 7.245, 13.656], [5.427, 8.646, 6.964], [3.287, 5.729, 4.555], [12.419, 6.745, 5.591], [0.574, 13.139, 8.109], [2.507, 2.944, 8.314], [3.701, 8.78, 11.959], [11.89, 4.195, 13.524], [13.121, 1.119, 0.109], [13.178, 2.213, 9.142], [3.691, 14.472, 10.461], [3.216, 1.53, 4.556], [4.583, 10.887, 1.261], [6.174, 0.671, 6.978], [6.853, 10.195, 10.266]]}}, "run_times": ["melt and quench on a learned NEP in LAMMPS, and an anneal on PET-MAD-S 1.6, 6 runs (100 atoms): 840 to 1,222 s each on 4 vCPUs (AMD EPYC, Intel Xeon).", "r²SCAN+rVV10 relaxation in VASP, 6 runs (100 atoms): 525 to 1,964 s each on 16 vCPUs (AMD EPYC).", "r²SCAN response to a field in VASP, 3 runs (100 atoms): 1,780 to 8,132 s each on 16 vCPUs (AMD EPYC, Intel Xeon).", "r²SCAN+rVV10 force constants in VASP, 3 runs (100 atoms): 454 to 710 s each on 16 vCPUs (AMD EPYC, Intel Xeon).", "r²SCAN+rVV10 elastic constants in VASP, 6 runs (100 atoms): 807 to 1,702 s each on 16 vCPUs (AMD EPYC, Intel Xeon).", "HSE06 levels in VASP, 4 runs (100 atoms): 152 to 199 s each on 16 vCPUs (Intel Xeon).", "r²SCAN optical spectrum in VASP, 4 runs (100 atoms): 353 to 640 s each on 16 vCPUs (AMD EPYC, Intel Xeon).", "r²SCAN response to a field in VASP, with no result: 7,525 s on 16 vCPUs (Intel Xeon)."]}